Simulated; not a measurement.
{"formula": "BiPdTeO6", "space_group": "P-31c", "property": "altermagnetism and spin splitting", "method": {"name": "r²SCAN", "program": "dft", "known_error": "Its classing of a given order agreed with a second analysis for all 137 antiferromagnets in our tests, so it is as sure as the calculated order and structure."}, "notes": ["These values belong to the calculated collinear order, which may well not be the real one, and another order would have others.", "The values leave out spin–orbit coupling.", "The remaining notes are on the crystal's structure and ground state.", "r²SCAN can choose the wrong magnetic order, or give one to a crystal that really has none."], "caution": "The crystal's structure or ground state is in some doubt; see the notes after the results.", "values": {"is_altermagnet": false, "largest_spin_moment_within_a_sphere_μB": 0.56}, "structure": {"cell": {"a": 5.308, "c": 9.894}, "sites": [["Bi", "2b", 0, 0, 0], ["Pd", "2c", "1/3", "2/3", 0.25], ["Te", "2d", "2/3", "1/3", 0.25], ["O", "12i", 0.0218, 0.3739, 0.6398]], "relaxed_in": "r²SCAN", "starting_structure": "a calculated one from the Alexandria database"}, "ground_state": {"method": "r²SCAN", "program": "dft", "energy_above_hull_meV_per_atom": 7, "magnetic_order": "antiferromagnetic"}, "notes_on_the_results": {"notes": ["In the calculated order, spins are parallel out to 5.31 Å, and opposed in all of the Pd–Pd pairs at 5.82 Å and in all at 7.88 Å. The real crystal's pattern can be another.", "It isn't an altermagnet, since an inversion takes one spin's atoms to the other's, which makes the two spins' bands the same at every k-point. None of the orders that were searched is one.", "The remaining notes are on the crystal's structure and ground state.", "A distortion to a lower symmetry strains the crystal by up to 1.9% and shifts atoms by up to 0.06 Å, which is averaged out in the structure that is given.", "Without a U, the gap in r²SCAN of a compound with moments on an open d shell can be several times too narrow."]}}